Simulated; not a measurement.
{"formula": "TaVO5", "space_group": "P2_1/c", "property": "point defect", "of": {"defect": "Si on V's site", "site": ["V", "4e", 0.1544, 0.7406, 0.562]}, "method": {"name": "r²SCAN supercell at one k-point, searched from several starting structures in PBEsol, relaxed in VASP, given its energies by single points in our DFT code, corrected for its size, and set against HSE06's band edges", "program": "VASP 6.6.1 for the supercells' structures, with our DFT code for their energies, our DFT code for the band edges and the permittivity, and pydefect 0.10.1 for the correction", "known_error": "Twenty-four acceptors' levels were 0.26 eV from measured ones on average, and mostly too deep, and localised holes were up to 0.8 eV too deep; formation energies were 0.5 eV off for Schottky and Frenkel pairs, nearly all in halides, and a like calculation of neutral oxygen vacancies was 0.8 eV off. All those tests but the oxygen vacancies' had VASP's energies for the supercells, and not our DFT code's. The cells weren't relaxed again in our DFT code, which would usually change the energies only slightly. A capture's relaxation and emission peak are more sensitive to that."}, "notes": ["Charges from +1 to −1 were calculated, in a supercell of 112 atoms whose images lie 11.1 Å apart. There, at one mean-value k-point, away from Γ, VASP relaxed eleven defect structures with PBEsol, and then, with r²SCAN, the best at each charge that the defect held. A relaxation stops, often at its first step in the second functional, once it is predicted to gain under 4 meV more in the first or 8 meV in the second, and that gain is counted. One that runs out of steps may have up to 50 meV left. The size correction (after Kumagai and Oba) uses a static permittivity of 25 to 44 by axis. Of two sites it is on the one that is lowest at a charge of −1, by 0.00 eV in PBEsol. Its other charges were started only there, and on another site its levels may differ.", "Only the nearest neighbours are listed, so longer bonds may be left out. In such a compound of Ta and V, HSE06's gap may be too wide as well as too narrow, and the levels' depths err with it. The edges' error also passes into the formation energies of charged states, and of those with a shallow or localised carrier.", "The remaining notes are on the crystal's structure and ground state.", "In our tests on thirteen oxides of pentavalent V, the gap in r²SCAN was from 13% narrower than the measured one to 30% wider, and more often wider."], "caution": "Some of these results are doubtful; see the notes after them.", "values": {"host_band_gap_eV": 3.6, "stable_charges": [0, -1], "further_charges_may_be_stable": true, "transition_levels": [{"charges": "0/-1", "above_valence_band_eV": 0.96, "below_conduction_band_eV": 2.64, "kind": "hole localised at the defect"}], "formation_energy_with_fermi_level_at_valence_band_top_eV": {"+1": null, "0": 1.81, "-1": 2.77}, "formation_energy_with_fermi_level_in_mid_gap_eV": 0.97, "growth_for_these_energies": {"favours_the_defect": "most", "chemical_potentials_from_elements_at_0_K_eV": {"Si": -6.86, "V": -6.22}, "in_equilibrium_with": ["O₂ gas at 1000 K and 1 bar", "solid Ta₉VO₂₅ from the Materials Project", "solid SiO₂ from the Materials Project"]}, "unpaired_electrons": {"0": 1, "-1": 0}, "capture_of_a_carrier": {"charge_before": 0, "captures": "electron", "zero_phonon_line_eV": 2.64, "relaxation_energy_eV": 1.41, "mean_phonon_energy_meV": 65, "huang_rhys_factor": 21.7, "classical_barrier_to_nonradiative_capture_eV": 0.27, "emission_peak_if_radiative_eV": 1.23, "emission_width_at_300_K_eV": 0.77}}, "structure": {"cell": {"a": 13.778, "b": 5.53, "c": 13.901, "beta": 120.34}, "sites": [["Ta", "4e", 0.0587, 0.2472, 0.3578], ["Ta", "4e", 0.4413, 0.7486, 0.7991], ["V", "4e", 0.1544, 0.7406, 0.562], ["V", "4e", 0.3457, 0.2424, 0.9076], ["O", "4e", 0.0054, 0.5197, 0.2604], ["O", "4e", 0.0768, 0.7452, 0.1268], ["O", "4e", 0.1194, 0.5251, 0.9724], ["O", "4e", 0.128, 0.0237, 0.9925], ["O", "4e", 0.2045, 0.248, 0.3654], ["O", "4e", 0.2953, 0.7425, 0.1611], ["O", "4e", 0.3749, 0.522, 0.3669], ["O", "4e", 0.378, 0.0234, 0.3509], ["O", "4e", 0.423, 0.2371, 0.5499], ["O", "4e", 0.4971, 0.0192, 0.757]], "relaxed_in": "r²SCAN", "starting_structure": "a calculated one from the Materials Project"}, "ground_state": {"method": "r²SCAN", "program": "our DFT code", "energy_above_hull_meV_per_atom": 0, "magnetic_order": "none"}, "notes_on_the_results": {"notes": ["Aligned by the mean electrostatic potential, HSE06's valence-band top lies 0.67 eV below r²SCAN's, and its conduction-band bottom 0.35 eV above r²SCAN's, whose gap is 2.58 eV with the supercell's settings. These values leave out spin–orbit coupling, which hardly changes the ground state's gap. Unless it is said below, a deep level stays put while those edges move, so its depth changes by that edge's shift.", "The formation energies and levels are from single points in our DFT code with r²SCAN, at the same k-point, on the structures that VASP relaxed: the perfect cell's and the defect's at charges of +1, 0 and −1, and also as the trapped hole distorts it. The elements' energies are our DFT code's too, as the chemical potentials are. The structures, the spins, the orbitals that decide which states count and the relaxation that follows a capture are VASP's. So are r²SCAN's own gap and band edges above, and the energy by which the perfect crystal traps a carrier, which therefore compares only roughly with the energies here.", "At the level (0/−1) the hole is localised on a single O (one with 1 Si and 1 Ta neighbours). Its energy is taken from the orbital that it empties, in the distorted cell with that orbital filled, since r²SCAN would spread it out, and moves with the valence-band top from r²SCAN to HSE06. It isn't known whether the defect can turn positive, since no starting structure put a second hole into the first one's distortion.", "At a charge of −1, it has 4 O at 1.63 Å, where V had 4 O at 1.69 to 1.72 Å. At a charge of 0 the defect has the localised hole. 75% of its orbital is on one O, with 9% on another O nearby. The first O's bond to Si, of 1.62 Å, lengthens by 0.03 Å, and its bond to Ta, of 1.95 Å, lengthens by 0.29 Å. The O moves 0.18 Å relative to those neighbours.", "At a charge of +1 it or the atoms near it can rearrange, but the best such structure that was found didn't come out stable: it has 4 O at 1.57 to 1.68 Å, where V had 4 O at 1.69 to 1.72 Å, and lies 0.3 Å off the site, and one O atom has moved 1.0 Å off its site.", "At a charge of 0 the defect can capture an electron from the conduction-band bottom, which frees 2.64 eV. The atoms then move, by 4.3 amu^½ Å in mass-weighted distance, and give 1.41 eV to phonons, so the emission peaks at 1.23 eV. Of that relaxation, 0.33 eV is the correction for the cell's size, mostly for the ions' polarisation beyond it. The motion and its forces are only those within the cell. By the forces that set off that motion, the phonons' mean energy is 65 meV, and so the Huang–Rhys factor is 22. That makes the band 0.71 eV wide at half its height in the cold, and 0.77 eV at 300 K. The two states' parabolas cross 0.27 eV up, which is the classical barrier to capture without light. Any error in HSE06's gap passes into these energies. Stiff modes rule the phonons' mean energy, so the Huang–Rhys factor is a lower bound. The electron is taken from its band's edge, though by this method it first traps itself in this crystal, by 0.20 eV, which would lower the zero-phonon line by as much. In our tests in GaN, this method's emission peaks were 0.15 to 0.9 eV too low.", "By this method a hole also traps itself in the perfect crystal, by 0.56 eV, so no more than the rest of its depth binds it to the defect.", "O₂ is taken as no richer than at 1000 K and 1 bar, and all else is at 0 K. With the Fermi level less than 0.83 eV below the conduction-band bottom its energy is below zero, so it would form until it had pushed the Fermi level back.", "With two or more holes, this defect may have a lower structure than the search found, since two O atoms can then bond, and not every pair was tried. So the values that this is likeliest to change aren't given, and the others are for the structures that were found."]}, "run_times": {"this_property": ["Our DFT code, HSE06 single point (56 atoms, 8 k-points): 3.6 min on 32 vCPUs (AMD EPYC).", "Our DFT code, r²SCAN single point with band energies (56 atoms, 30 k-points, bands at 4 k-points): 22 s on 16 vCPUs (AMD EPYC).", "Our DFT code, r²SCAN single point with band energies (56 atoms, 30 k-points, bands at 12 k-points): 3.0 min on 4 vCPUs (Intel Xeon).", "Our DFT code, r²SCAN DFPT Γ-point phonons, permittivity and Born charges with their ground state (56 atoms, 16 k-points, further k-points of its own for the field's response): 8.1 min on 16 vCPUs (AMD EPYC).", "pydefect, finite-size charge corrections, 19 runs: 2 to 4 s each on 4 vCPUs, summing to 48 s.", "Our DFT code, r²SCAN single point, 5 runs (112 atoms, 1 k-point): from 56 s to 2.1 min (spin-polarised) on 4 vCPUs (Intel Xeon), summing to 6.2 min.", "Its runs, timed or not, include those on the perfect crystal, and any on an element, but not those behind its hull of competing phases."]}}